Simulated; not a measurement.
{"formula": "RbLiSO4", "space_group": "P2_1/c", "property": "orbital make-up of the electronic states", "method": {"name": "r²SCAN, with Löwdin's projections of the states", "program": "our DFT code", "known_error": "In our tests on 61 crystals, our DFT code and VASP agreed within 0.05 eV on a centre and 1 point on a share nine times in ten, but another choice of orbitals often changes a share by 10 to 60% of itself, and typically moves a centre by 0.1 eV, or by 0.3 for an early metal's d and 0.7 for a metal's p."}, "notes": ["Our DFT code projects the states on free atoms' orbitals, made orthogonal by Löwdin's method, and our own script averages over energy, so counts and shares are approximate.", "A shell's centre is the mean energy of the middle 80% of its filled states, over all its element's atoms, and its marks are the means around their 10% and 90% points. Its count includes its share of the bonds, so a formally empty shell has one too.", "What a shell has below the lowest energy that is counted, as in the 2s bands of N, O and F, is left out, so its count can be short.", "Energies are from the valence-band top, and states are counted down to −12 eV, or −17 for Rb 4p. A shell may have gaps between its marks, so its centre is a mean and needn't be a level. Weight in a distant band can pull a mark far out, and the centre too.", "The shares of the highest filled and the lowest empty state are means over any states that are degenerate with them. Those within 0.3 eV can differ, since a flatter band nearby can outweigh that state.", "These states are calculated without spin–orbit coupling, which would split Rb 4p.", "The remaining notes are on the crystal's structure and ground state.", "The gap in r²SCAN is typically 20 to 30% too narrow, by our tests."], "caution": "Some of these results are doubtful; see the notes after them.", "structure": {"cell": {"a": 5.278, "b": 8.757, "c": 10.483, "beta": 119.88}, "sites": [["Rb", "4e", 0.0035, 0.0054, 0.2705], ["Li", "4e", 0.3343, 0.6804, 0.591], ["S", "4e", 0.3293, 0.2051, 0.076], ["O", "4e", 0.0444, 0.2353, 0.5503], ["O", "4e", 0.335, 0.0375, 0.0908], ["O", "4e", 0.3673, 0.2476, 0.9495], ["O", "4e", 0.4295, 0.7279, 0.788]], "relaxed_in": "r²SCAN", "starting_structure": "a measured one from the Crystallography Open Database"}, "values": {"filled_shells": {"Rb 4p": {"electrons_per_atom": 6.0, "centre_eV": -8.35, "lower_mark_eV": -8.7, "upper_mark_eV": -7.9}, "S 3p": {"electrons_per_atom": 1.2, "centre_eV": -5.81, "lower_mark_eV": -6.1, "upper_mark_eV": -4.1}, "O 2p": {"electrons_per_atom": 5.0, "centre_eV": -2.48, "lower_mark_eV": -6.3, "upper_mark_eV": -0.2}}, "shares_within_0.3_eV_of_the_valence_band_top_percent": {"O 2p": 99, "the rest": 1}, "shares_within_0.3_eV_of_the_conduction_band_bottom_percent": {"O 2p": 2, "the rest": 98}, "shares_of_the_highest_filled_state_percent": {"O 2p": 99, "the rest": 1}, "shares_of_the_lowest_empty_state_percent": {"O 2p": 1, "the rest": 99}}, "ground_state": {"method": "r²SCAN", "program": "our DFT code", "energy_above_hull_meV_per_atom": 0, "magnetic_order": "none"}, "notes_on_the_results": {"notes": ["The highest energy at which Rb 4p holds most of the states is −7.87 eV, and the next band begins 1.75 eV above that.", "The rest of the states lies in shells that aren't named, such as most elements' outer s, or in no orbital, as between the atoms. At the conduction-band bottom it is so large that the named shells are a poor description. Most metals' empty p shells aren't projected on, so their neighbours' counts and shares take in part of that weight."]}, "run_times": {"this_property": ["Our DFT code, r²SCAN single point with density of states (28 atoms, 45 k-points, 462-point k-mesh for the density of states): 47 s on 16 vCPUs (AMD EPYC)."]}}